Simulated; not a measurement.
{"film": "Ni", "face": "Ni(111)", "precursor": "NiCp(NO)", "co_reactants": ["HCOOH"], "abbreviations": {"CpH": "cyclopentadiene, C5H6", "Cp": "cyclopentadienyl, C5H5"}, "about": "A calculated cycle of thermal atomic layer deposition (ALD), in growth on one face of the film itself, so it says nothing of nucleation on another material. Its values are calculated, and use a measurement only where they say so. The precursor and the process may never have been tried, and volatility wasn't calculated. * marks an adsorbed species, (g) a gas and (s) a solid. Formulas show which atoms are joined, and no multiple bonds.", "caveat": "In rev-vdW-DF2's tests of this slab with Cl, CO and an adatom, a finer k-mesh than the energies' moved an energy of adsorption by up to 0.01 eV (0.8%), a wider cell (where the site was the same) by 0.007 eV (0.4%), and more held layers by 0.01 eV (0.6%), where the percentages are of those energies' mean size. r²SCAN+rVV10 makes the clean slab a stronger magnet than rev-vdW-DF2 does (0.81 μB an atom against 0.65), and can stand apart on it: counted from CH₄ and H₂, it puts a C atom 0.48 eV higher, against at most 0.13 on the pure metals without spin.", "series": ["Thermal ALD on Ni(111) with HCOOH, in which the metal's precursor changes", "Thermal ALD on Ni(111) from NiCp(NO), in which the co-reactant changes", "Thermal ALD from NiCp(NO) and HCOOH, in which the film or its face changes"], "conditions": "NiCp(NO) at 10 Pa for 2 s, then HCOOH at 100 Pa for 10 s, each followed by 5 s in vacuum.", "method": {"slab": "The slab was cut from the crystal at rev-vdW-DF2's lattice (a = 3.497 Å), and is 6.1 Å thick, with its lowest 50% of atoms held. It's a magnet in rev-vdW-DF2, with up to 0.7 μB on an atom, and the learned potentials that proposed its structures take no spin.", "dft": "Plane-wave PAW DFT in our DFT code. Each adsorbed fragment and each step was calculated alone on a slab about 11 to 14 Å wide. Learned potentials proposed poses and paths, and rev-vdW-DF2 gave the structures and the adsorbates' harmonic vibrations. r²SCAN+rVV10, optB88-vdW and RPBE are single points on those. optB88-vdW is close kin to rev-vdW-DF2, so their agreement shows little. RPBE has no dispersion, and can leave a molecule unbound on those structures, which acts as a false barrier to its landing, so its kinetics means little for bulky precursors.", "network": "The steps were listed by rule: the loss of each ligand, the scissions of small fragments, chosen transfers of H and of ligands, and the ways to volatile products. A step outside that list may be faster. A metal complex or silane that any of our cycles doses is taken only in the pose in which it lands, even where a step makes it on the face. Some have a form that is lower by 0.2 to about 2 eV, so such a step can be far too slow. A larger ligand breaks down only by the one or two routes that a rough search with the learned potential PET-MAD found easiest, and takes H in one order. That choice matters: for one Ru precursor, adding other cycles' carbon fragments cut the growth 7 to 600 times, and the precursor's own deposition thousands of times.", "rates": "Harmonic transition-state theory, on the adsorbates' own modes less a saddle's lowest, with those under 50 cm⁻¹ raised to that, and ideal gases with their full entropy. There's no tunnelling, and equivalent paths count once. Diffusion and a molecule's landing in its adsorbed state are assumed to have no barrier. An atom joins or leaves a solid, with no barrier, as a bare adatom. On a flat face a lone one usually lies well above the solid, so the last ligand may leave more easily at a real step or island. A metal atom can also do so with one of the face's O, as at a kink, and in a further run with one halogen. Either can give etching, which may or may not be real. Where DFT's layers of a compound film's own elements, or of Al or Zn, gather into islands, atoms also pass straight between those and the solids, which can speed etching as well as growth, though a step's values are a lone adatom's. Other atoms first have to leave theirs.", "simulation": "Our own mean-field rate equations, with 15 sites a nm² and nothing fitted to measurements, ran from the clean face for up to 100 cycles. Residues can go on building up for thousands, so even a growth that isn't marked as still changing may later fall, or stop. By-products never return, one with a metal, Si or B but no C or H leaves no faster than its vapour pressure in that functional allows (where it isn't also a reactant, and the calculated solids and 100 Pa of O2 can make it up; RPBE's is often many powers of ten above the others', and can give false etching), and the face keeps its structure. In a cycle, residues stay on top and block the face, and a solid that their chemical potentials favour is only noted. The precursor was also run by itself, on the steps that all its cycles on this face share, and once more with its metal's carbides, nitrides, oxides and phosphides free to grow and one atomic layer of the film within reach. Any carbon of its own can also become graphite, with no barrier, in a third such run, and in no other. In those three its own O, and its N except on a nitride, are crowded as its other fragments are. No other solid has a surface of its own, so the model can miss the growth of an oxide that ends a real window. The cycles ended sooner only where they repeated exactly, or were very slow to integrate. Any others are marked as still changing if their deposit varied by over 5% plus 0.005 atoms a nm² in the last 30, unless they swing. A swing's mean can depend on the time steps. Bare foreign adatoms that are under 1e-20 a site name no solid, unless the face also holds islands of them, or bare carbon chains.", "crowding": "A fragment's binding weakens as in DFT's layers of it, or of one with the same two or more atoms other than H, and steeply beyond the densest, which a small cell can make too sharp for a large ligand. Any other, and NH3, is raised by the layer's spreading pressure times its van der Waals footprint, and if it's volatile by at most its binding. Any attraction in DFT's layers is left out, unless single atoms gather into islands. A gas with a calculated vapour pressure counts as volatile above 1e-4 Pa, a sharp switch that can itself start or stop the growth. Only this cycle's own layers lend their curves, so another cycle on this face may crowd the same fragment differently. A molecule that may lie on top of the layer takes almost no room, so one that evaporates slowly can pile up past a layer. A metal complex's saddle is raised as its reactants are, and any other by the mean of its two sides. There are no hydrogen bonds between unlike species, so NH3 and H2O are hindered too much. In 5678 of our rev-vdW-DF2 calculations of a fragment or a saddle in a layer of another, made after this rule was chosen, the mean rise was 0.52 eV, and 0.80 eV by this rule, whose mean error was 0.50 eV (77% of the rises' mean size). 40% of those layers were of O, CO, Cl or F, and 75% on pure metals. A full layer can jam, since a step's products need their whole size in it, which can give a false lack of growth. Growth can be very sensitive to those sizes: making one residue 7% smaller cut one cycle's a hundredfold, and giving fragments that differ only in H their own sizes, in place of one, moved some onsets by over 200 K, in several functionals alike. The model also assumes that H crowds only H, that bare metal atoms crowd only each other, that a co-reactant's own O, N, halogen, Si, B, Al or Zn species crowd only each other (but for O beside a halide or oxide precursor), and that all the rest crowd each other. In DFT's layers those groups do crowd each other. The assumption stands in for a real layer's defects and for reactions on top of it, so the groups' amounts can add up to more than a real face holds. One further run has a single group. Where a layer was calculated in two cells, and its lone fragment binds more strongly in the wider one than in the narrower, that gain is left out, as is any smaller repulsion."}, "checks_against_measurements": ["This model missed our pass mark against published processes (70% of each outcome right, and temperatures within 50 K, better than guessing their median and 75% in order). So did an earlier version, whose cases guided its changes. It ran at its own doses, on flat faces, and is fitted to no case, but wasn't built blind to any. Growth counted, self-limited or not, at any temperature that the paper tried, unless one foreign solid stayed favoured. The figures are rev-vdW-DF2's. Its new cases are too few for a pass. Of 6 processes that grew the metal, it grew it in 3, but all of those are just old cases with one more dose. In 6 that grew an oxide or a nitride, it grew no metal, but nothing else either. For 7 precursors, its temperatures of decomposition were a mean 219 K from the published ones (42% of the absolute temperature; +162 K with its sign), or 120 K (23%; +40 K) if their carbon can become graphite, against 85 K for guessing their median. Many of the published ones are only upper bounds, and one is disputed. On the old cases, which are no test of the changes, it grew the metal in 19 of the 24 that did (RPBE in 4, and rev-vdW-DF2 in 2 if every adsorbate crowds every other), and wrongly in 3 of the 11 that didn't. It was off by 78 K (16%; +58 K) in 18 lowest reported temperatures of growth, against 47 K for guessing, and by 267 K (50%; +255 K) in 8 of decomposition, or 126 K (24%; +37 K) with graphite, against 86 K. Temperatures outside 50 to 650 °C count as those ends, and without graphite 9 of the 15 precursors didn't decompose below 650 °C. Most of the processes that grew the metal burn the ligands of Ru, Rh or Ir, and none confirms the model's growth from a chloride, or of a silicide or an aluminide.", "The model also missed our pass mark on published processes for Co, Cu, Ni, Pt, W and four nitrides, with no silicide or aluminide among them. They were listed beforehand, but the model was then changed after runs on closely related cycles, and a few weren't calculated. In rev-vdW-DF2 it grew the metal in 13 of 15 that did (7 if every adsorbate crowds every other, and 4 in RPBE), though two of those were only a Cu precursor's own decomposition. The count stayed at 13 until more of nitrogen's steps were added, which made it 14, but that came after these results had been seen, so the gain is no test. It grew the metal in just 2 of 12 more that had been set aside as poorer tests. It grew a conducting nitride in 2 of 10 that did, and only from 450 °C. Of 28 that gave an oxide, another nitride or nothing, it wrongly grew the conductor in 11 (4 with that crowding), and nothing in 14. With O₂ or O₃ as the only co-reactant, all 12 processes of Co, Cu, Ni and W really gave oxides, but it gave the metal in 7. It was off by a mean 122 K (23% of the absolute temperature; +89 K with its sign) in 11 lowest reported temperatures of growth, most of all on the nitrides, against 79 K for guessing their median. In 11 temperatures of decomposition, many only bounds and none on Cu or Ni, it was off by 264 K (51%; +264 K), or 135 K (26%; +84 K) with graphite, against 66 K. Those figures count as 650 °C the 2 that didn't grow below that, and the 7 that didn't decompose (1 with graphite).", "Against the tabulated enthalpies of 26 whole reactions of 12 precursors (halides, carbonyls and RuO₄), for each molecule of precursor, the mean absolute error was 1.57 eV (47% of the mean size) in rev-vdW-DF2, 1.59 (47%) in r²SCAN+rVV10, 1.94 (57%) in optB88-vdW and 1.76 (52%) in RPBE. Every one was too far uphill in every method, so the methods' spread doesn't show this error. VASP repeated three of them in all but RPBE, and was a further 0.05 to 0.36 eV uphill (2% to 13% of the error). In rev-vdW-DF2, 93 differences between them of over 0.3 eV (5.1 on average) were 15% off, and 95% had the right sign. So rev-vdW-DF2 missed our pass mark (0.5 eV and 15%). For 3 that burn two precursors' ligands, the mean absolute error was 5.53 eV (8.9% of the mean size) in rev-vdW-DF2, 4.46 (7.1%) in r²SCAN+rVV10, 5.67 (9.1%) in optB88-vdW and 4.88 (7.8%) in RPBE. So rev-vdW-DF2 missed our pass mark (the same).", "Against 15 barriers of small molecules on Ru, Rh, Ir and NiAl, derived from measurements (three are those of functionals that match molecular beams, one of them RPBE), the mean absolute error was 0.41 eV (46% of the mean size) in rev-vdW-DF2, 0.50 (55%) in r²SCAN+rVV10, 0.35 (39%) in optB88-vdW and 0.16 (18%) in RPBE. On average rev-vdW-DF2 put the 7 from the gas 0.56 eV (77%) too low, the 5 splittings on the surface 0.29 eV (31%) too low and the 3 recombinations 0.28 eV (22%) too high. In rev-vdW-DF2, 29 differences between them of over 0.2 eV (0.87 on average) were 58% off, and 86% had the right sign. So rev-vdW-DF2 missed our pass mark (0.2 eV and 25%, with differences under 50% off and 85% right in sign). RPBE met it. Trends between faces are barely tested. No measured case had a halogen, a precursor or a large ligand, or was on Mo or a silicide.", "Against 9 binding energies of H, O and small molecules on Ru, Rh and Ir, derived from measurements, the mean absolute error was 0.33 eV (29% of the mean size) in rev-vdW-DF2, 0.49 (43%) in r²SCAN+rVV10, 0.33 (29%) in optB88-vdW and 0.29 (25%) in RPBE. In rev-vdW-DF2, all of them were too strong. RPBE's error is mostly that of NH₃ and two alkanes, which it binds too weakly or not at all. In rev-vdW-DF2, 7 differences between them of over 0.2 eV (0.61 on average) were 25% off, and 100% had the right sign. So rev-vdW-DF2 missed our pass mark (0.2 eV and 25%, with differences under 50% off and 85% right in sign). Trends between faces are barely tested. No measured case had a halogen, a precursor or a large ligand, or was on Mo or a compound."], "this_network": {"fragments": 81, "steps": {"with a saddle": 115, "with an estimated top": 2}, "layers": 19}, "how_steps_are_given": "Each functional's list is the reaction energy and the barrier (electronic, in eV), and log10 of the rate constant per second at 200, 300 and 400 °C. All are for the bare face, and count from reactants that lie apart, so crowding changes them. A rate is the constant times each reactant's coverage, and a landing's is for one site at its dose's pressure. The bonds and the prefactor are rev-vdW-DF2's, and the prefactor goes with the electronic barrier at 300 °C. The lists of fastest steps rank only scissions, chosen transfers and desorption, and not additions or most other reverse steps, which may be faster.", "cycle": {"simulation": "rev-vdW-DF2's at 400 °C", "outcome": "self-limited growth", "its last cycle's balance for each Ni atom, to two figures, without traces but with side reactions, which an endless supply of gas can make huge": "NiCp(NO)(g) + 720000 HCOOH(g) → Ni(s) + 720000 CO2(g) + 1700 CO(g) + 720000 H2(g) + 0.2 N2(g) + 0.58 NO(g) + 1700 H2O(g)", "route": "One closed route along that cycle's net flows, for one unit of Ni. Others run beside it, so its net reaction needn't be the balance.", "net": {"reaction": "NiCp(NO)(g) + 5 HCOOH(g) → Ni(s) + 10 CO(g) + 15/2 H2(g) + NO(g)", "electronic energy, and free energy at 200, 300 and 400 °C with each gas at 1 bar, in eV": {"rev-vdW-DF2": [12.7, 2.33, -1.16], "r²SCAN+rVV10": [13.51, 3.13, 1.39, -0.36], "optB88-vdW": [11.76, 1.39, -0.35, -2.11], "RPBE": [11.0, 0.63, -1.11, -2.86]}, "by_other_methods": {"about": "Enthalpy at 298 K, partly from measurement. The gases and the solid's free atoms are in each method, in Gaussians, with rev-vdW-DF2's vibrations. The atoms condense by their elements' measured enthalpies of sublimation (CRC Handbook, 2000), and a compound forms from its elements in rev-vdW-DF2. It has no spin–orbit coupling, whose lowering of a heavy atom would put deposition further downhill. No rate or simulation uses it. Against the tabulated enthalpies of 12 reductions of gaseous halides and oxides by H₂, the mean absolute error was 0.46 eV (20% of the mean size) in ωB97M-V, 0.55 (23%) in ωB97M(2) and 0.35 (15%) in CCSD(T). So ωB97M-V missed our pass mark (0.5 eV and 15%). On the 26 reactions by which the slabs' methods were checked, the mean absolute error was 0.72 eV (21% of the mean size) in ωB97M-V, 0.85 (25%) in ωB97M(2) and 0.32 (9.4%) in CCSD(T). On the 3 that burn ligands, the mean absolute error was 1.68 eV (2.7% of the mean size) in ωB97M-V, 1.68 (2.7%) in ωB97M(2) and 0.32 (2.1%) in CCSD(T) (on the 1 that gave a value). No scored case had Rh or Ir. The double hybrid ωB97M(2) can break down on Ni and Co complexes: it gives 4.0 eV for Ni(CO)4 → Ni + 4 CO, over twice CCSD(T)'s 1.9. No scored case had Co.", "enthalpy_at_25_°C_eV": {"CCSD(T)": 7.34, "ωB97M-V": 6.71, "ωB97M(2)": 8.16}}}, "doses": [{"dose": "NiCp(NO)", "sum": "NiCp(NO)(g) → Ni(s) + CCHCCHC* + 3/2 H2(g) + NO(g)", "steps": [{"step": "NiCp(NO)(g) → NiCp(NO)*", "rev-vdW-DF2": [-2.17, 0.0, 3.8, 3.8, 3.7], "r²SCAN+rVV10": [-2.57, 0.0, 3.8, 3.8, 3.7], "optB88-vdW": [-2.23, 0.0, 3.8, 3.8, 3.7], "RPBE": [-0.56, 0.0, 3.8, 3.8, 3.6]}, {"step": "NiCp(NO)* → Ni(Cp)* + NO*", "rev-vdW-DF2": [-0.26, 0.44, 8.9, 9.7, 10.3], "r²SCAN+rVV10": [-0.06, 0.52, 8.1, 9.1, 9.7], "optB88-vdW": [-0.25, 0.44, 8.9, 9.7, 10.3], "RPBE": [-0.53, 0.38, 9.6, 10.3, 10.8], "bonds_at_the_saddle": "Ni–N 2.29 Å", "log10_prefactor": 13.6}, {"step": "Ni(Cp)* → Ni* + (Cp)*", "rev-vdW-DF2": [0.13, 0.41, 8.2, 8.8, 9.2], "r²SCAN+rVV10": [0.18, 0.49, 7.2, 8.0, 8.6], "optB88-vdW": [0.22, 0.5, 7.1, 7.9, 8.5], "RPBE": [0.79, 1.14, 0.3, 2.3, 3.7], "bonds_at_the_saddle": "Ni–C 2.63 Å", "log10_prefactor": 12.3}, {"step": "(Cp)* → CHCHCHCHCH*", "rev-vdW-DF2": [0.52, 0.9, 3.6, 5.2, 6.3], "r²SCAN+rVV10": [0.49, 0.91, 3.6, 5.1, 6.3], "optB88-vdW": [0.61, 0.97, 2.9, 4.6, 5.8], "RPBE": [0.7, 1.02, 2.4, 4.2, 5.4], "bonds_at_the_saddle": "C–C 2.04 Å", "log10_prefactor": 13.2}, {"step": "CHCHCHCHCH* → CHCHCCHCH* + H*", "rev-vdW-DF2": [-0.2, 0.35, 10.6, 11.0, 11.4], "r²SCAN+rVV10": [-0.29, 0.24, 11.8, 12.1, 12.2], "optB88-vdW": [-0.19, 0.39, 10.2, 10.7, 11.1], "RPBE": [-0.16, 0.39, 10.1, 10.7, 11.1], "bonds_at_the_saddle": "C–H 1.65 Å", "log10_prefactor": 14.1}, {"step": "CHCHCCHCH* → CHCHCCHC* + H*", "rev-vdW-DF2": [0.1, 0.72, 6.6, 7.8, 8.6], "r²SCAN+rVV10": [0.14, 0.75, 6.3, 7.5, 8.4], "optB88-vdW": [0.15, 0.77, 6.0, 7.3, 8.2], "RPBE": [0.17, 0.8, 5.7, 7.0, 7.9], "bonds_at_the_saddle": "C–H 1.79 Å", "log10_prefactor": 14.1}, {"step": "CHCHCCHC* → CCHCCHC* + H*", "rev-vdW-DF2": [0.12, 0.75, 6.4, 7.6, 8.4], "r²SCAN+rVV10": [0.19, 0.8, 5.8, 7.1, 8.0], "optB88-vdW": [0.17, 0.81, 5.8, 7.1, 8.0], "RPBE": [0.2, 0.84, 5.4, 6.8, 7.8], "bonds_at_the_saddle": "C–H 1.80 Å", "log10_prefactor": 14.2}, {"step": "NO* → NO(g)", "rev-vdW-DF2": [2.66, 2.66, -10.9, -6.1, -2.8], "r²SCAN+rVV10": [2.56, 2.56, -9.8, -5.2, -2.0], "optB88-vdW": [2.6, 2.6, -10.2, -5.5, -2.3], "RPBE": [1.96, 1.96, -3.5, 0.0, 2.5], "log10_prefactor": 17.3}, {"step": "2 H* → H2*, with no saddle by assumption", "times": "3/2", "note": "Many starts of H2* fell apart as they relaxed on the learned potential PET-MAD, so the simulation lets it split and rejoin with no saddle, beside any path that has one. DFT didn't test that.", "reaction_energy_eV": {"rev-vdW-DF2": 0.82, "r²SCAN+rVV10": 0.85, "optB88-vdW": 0.79, "RPBE": 0.76}}, {"step": "H2* → H2(g)", "times": "3/2", "rev-vdW-DF2": [0.26, 0.26, 11.8, 12.2, 12.4], "r²SCAN+rVV10": [0.35, 0.35, 10.9, 11.4, 11.7], "optB88-vdW": [0.2, 0.2, 12.5, 12.7, 12.9], "RPBE": [0.0, 0.0, 13.0, 13.1, 13.1], "log10_prefactor": 14.4}, {"step": "Ni* → Ni(s)", "reaction_energy_eV": {"rev-vdW-DF2": -1.17, "r²SCAN+rVV10": -1.26, "optB88-vdW": -1.11, "RPBE": -1.05}}]}, {"dose": "HCOOH", "sum": "CCHCCHC* + 5 HCOOH(g) → 10 CO(g) + 6 H2(g)", "steps": [{"step": "HCOOH(g) → HCOOH*", "times": "5", "rev-vdW-DF2": [-0.67, 0.0, 5.1, 5.0, 5.0], "r²SCAN+rVV10": [-0.84, 0.0, 5.1, 5.0, 5.0], "optB88-vdW": [-0.71, 0.0, 5.1, 5.0, 5.0], "RPBE": [-0.05, 0.0, 1.9, 1.9, 2.0]}, {"step": "HCOOH* → COOH* + H*", "times": "5", "rev-vdW-DF2": [-0.4, 0.52, 8.0, 8.8, 9.3], "r²SCAN+rVV10": [-0.5, 0.44, 8.8, 9.4, 9.9], "optB88-vdW": [-0.33, 7.2, 8.1, 8.8], "RPBE": [-0.18, 0.72, 5.8, 7.0, 7.8], "bonds_at_the_saddle": "C–H 1.33 Å", "log10_prefactor": 13.3}, {"step": "COOH* → CO* + OH*", "times": "5", "rev-vdW-DF2": [-1.06, 0.46, 9.2, 10.0, 10.5], "r²SCAN+rVV10": [-1.19, 0.44, 9.4, 10.2, 10.7], "optB88-vdW": [-1.07, 0.4, 9.8, 10.4, 10.9], "RPBE": [-0.88, 0.42, 9.5, 10.3, 10.8], "bonds_at_the_saddle": "C–O 1.76 Å", "log10_prefactor": 14.0}, {"step": "OH* → H* + O*", "times": "5", "rev-vdW-DF2": [-0.22, 1.03, 4.0, 5.6, 6.8], "r²SCAN+rVV10": [-0.03, 1.27, 1.5, 3.6, 5.0], "optB88-vdW": [-0.19, 1.09, 3.4, 5.1, 6.3], "RPBE": [-0.18, 1.05, 3.9, 5.5, 6.7], "bonds_at_the_saddle": "O–H 1.32 Å", "log10_prefactor": 14.7}, {"step": "CCHCCHC* + H* → CHCHCCHC*", "rev-vdW-DF2": [-0.12, 0.63, 6.8, 8.0, 8.8], "r²SCAN+rVV10": [-0.19, 0.61, 7.0, 8.2, 9.0], "optB88-vdW": [-0.17, 0.64, 6.7, 7.9, 8.7], "RPBE": [-0.2, 0.64, 6.7, 7.9, 8.7], "bonds_at_the_saddle": "C–H 1.80 Å", "log10_prefactor": 13.5}, {"step": "CHCHCCHC* → CHCCHC* + CH*", "rev-vdW-DF2": [0.18, 1.2, 0.9, 3.0, 4.6], "r²SCAN+rVV10": [0.37, 1.35, -0.7, 1.7, 3.4], "optB88-vdW": [0.24, 1.27, 0.1, 2.4, 4.0], "RPBE": [0.21, 1.26, 0.2, 2.5, 4.1], "bonds_at_the_saddle": "C–C 2.02 Å", "log10_prefactor": 13.6}, {"step": "CHCCHC* → CCHC* + CH*", "rev-vdW-DF2": [0.42, 1.27, -0.2, 2.1, 3.7], "r²SCAN+rVV10": [0.58, 1.41, -1.7, 0.9, 2.7], "optB88-vdW": [0.39, 1.27, -0.1, 2.1, 3.7], "RPBE": [0.42, 1.29, -0.4, 1.9, 3.6], "bonds_at_the_saddle": "C–C 1.93 Å", "log10_prefactor": 13.3}, {"step": "CCHC* → CHC* + C*", "rev-vdW-DF2": [0.23, 1.26, 0.3, 2.6, 4.2], "r²SCAN+rVV10": [0.21, 1.19, 1.1, 3.3, 4.8], "optB88-vdW": [0.25, 1.28, 0.1, 2.5, 4.1], "RPBE": [0.34, 1.33, -0.3, 2.1, 3.8], "bonds_at_the_saddle": "C–C 2.03 Å", "log10_prefactor": 13.8}, {"step": "CHC* + H* → C2H2*", "rev-vdW-DF2": [-0.31, 0.82, 5.1, 6.6, 7.7], "r²SCAN+rVV10": [-0.29, 0.84, 4.9, 6.5, 7.6], "optB88-vdW": [-0.34, 0.83, 4.9, 6.5, 7.6], "RPBE": [-0.39, 0.85, 4.8, 6.3, 7.5], "bonds_at_the_saddle": "C–H 1.77 Å", "log10_prefactor": 13.8}, {"step": "C2H2* → 2 CH*", "rev-vdW-DF2": [0.32, 1.07, 2.0, 4.0, 5.3], "r²SCAN+rVV10": [0.52, 1.18, 0.8, 2.9, 4.4], "optB88-vdW": [0.28, 1.07, 2.0, 4.0, 5.3], "RPBE": [0.31, 1.09, 1.8, 3.8, 5.2], "bonds_at_the_saddle": "C–C 1.90 Å", "log10_prefactor": 13.3}, {"step": "CO* → CO(g)", "times": "10", "rev-vdW-DF2": [2.01, 2.01, -4.7, -1.1, 1.4], "r²SCAN+rVV10": [2.03, 2.03, -4.9, -1.3, 1.2], "optB88-vdW": [1.93, 1.93, -3.9, -0.4, 2.0], "RPBE": [1.48, 1.48, 1.0, 3.6, 5.4], "log10_prefactor": 16.5}, {"step": "CH* + O* → HCO*", "times": "5", "rev-vdW-DF2": [0.52, 1.46, -2.2, 0.5, 2.4], "r²SCAN+rVV10": [0.6, 1.5, -2.7, 0.2, 2.1], "optB88-vdW": [0.49, 1.47, -2.3, 0.4, 2.4], "RPBE": [0.38, 1.47, -2.3, 0.5, 2.4], "bonds_at_the_saddle": "C–O 1.78 Å", "log10_prefactor": 13.4}, {"step": "HCO* → CO* + H*", "times": "5", "rev-vdW-DF2": [-1.26, 0.21, 11.3, 11.7, 11.9], "r²SCAN+rVV10": [-1.22, 0.16, 11.8, 12.1, 12.2], "optB88-vdW": [-1.21, 0.25, 10.9, 11.3, 11.6], "RPBE": [-1.31, 0.22, 11.2, 11.6, 11.8], "bonds_at_the_saddle": "C–H 1.17 Å", "log10_prefactor": 13.5}, {"step": "C* + H* → CH*", "rev-vdW-DF2": [-0.43, 0.87, 4.6, 6.2, 7.3], "r²SCAN+rVV10": [-0.42, 0.85, 4.8, 6.3, 7.5], "optB88-vdW": [-0.48, 0.88, 4.5, 6.1, 7.3], "RPBE": [-0.58, 0.85, 4.7, 6.3, 7.4], "bonds_at_the_saddle": "C–H 1.73 Å", "log10_prefactor": 13.8}, {"step": "2 H* → H2*", "times": "6", "rev-vdW-DF2": [0.82, 0.89, 5.2, 6.9, 8.1], "r²SCAN+rVV10": [0.85, 0.92, 4.8, 6.6, 7.9], "optB88-vdW": [0.79, 0.89, 5.3, 7.0, 8.2], "RPBE": [0.76, 0.85, 5.8, 7.4, 8.5], "bonds_at_the_saddle": "H–H 1.13 Å", "log10_prefactor": 14.8}, {"step": "H2* → H2(g)", "times": "6", "values": "as above"}]}]}, "competing_reactions": {"fastest_steps_of_each_reactant_and_ligand": {"NiCp(NO)*": [{"step": "NiCp(NO)* → Ni(Cp)* + NO*", "values": "as above"}, {"step": "NiCp(NO)* → Ni(NO)* + (Cp)*", "note": "Its top isn't a converged saddle, but is held where a learned potential's was.", "rev-vdW-DF2": [-0.12, 6.8, 7.7, 8.4], "r²SCAN+rVV10": [-0.04, 0.76, 5.0, 6.3, 7.1], "optB88-vdW": [-0.01, 0.73, 5.3, 6.5, 7.3], "RPBE": [0.45, 1.37, -1.5, 0.9, 2.6], "log10_prefactor": 12.9}, {"step": "NiCp(NO)* → Ni(cyclo[CCHCHCHCH])(NO)* + H*", "rev-vdW-DF2": [-0.58, 0.76, 6.3, 7.5, 8.3], "r²SCAN+rVV10": [-0.47, 0.86, 5.3, 6.6, 7.6], "optB88-vdW": [-0.4, 0.89, 5.0, 6.4, 7.4], "RPBE": [0.21, 1.11, 2.7, 4.4, 5.7], "bonds_at_the_saddle": "C–H 1.61 Å", "log10_prefactor": 14.2}, {"step": "NiCp(NO)* → NiCp(NO)(g)", "rev-vdW-DF2": [2.17, 2.17, -5.4, -1.5, 1.2], "r²SCAN+rVV10": [2.57, 2.57, -9.6, -5.0, -1.7], "optB88-vdW": [2.23, 2.23, -6.1, -2.0, 0.8], "RPBE": [0.56, 0.56, 11.8, 12.7, 13.1], "log10_prefactor": 17.6}], "HCOOH*": [{"step": "HCOOH* → HCOO* + H*", "rev-vdW-DF2": [-0.71, 0.37, 10.8, 11.2, 11.5], "r²SCAN+rVV10": [-1.0, 0.38, 10.8, 11.2, 11.5], "optB88-vdW": [-0.73, 0.38, 10.8, 11.2, 11.5], "RPBE": [-0.52, 0.45, 9.9, 10.5, 10.9], "bonds_at_the_saddle": "O–H 1.48 Å", "log10_prefactor": 14.5}, {"step": "HCOOH* → HCOOH(g)", "rev-vdW-DF2": [0.67, 0.67, 9.7, 10.8, 11.5], "r²SCAN+rVV10": [0.84, 0.84, 7.8, 9.3, 10.2], "optB88-vdW": [0.71, 0.71, 9.2, 10.4, 11.2], "RPBE": [0.05, 0.05, 13.0, 13.1, 13.1], "log10_prefactor": 16.6}, {"step": "HCOOH* → COOH* + H*", "values": "as above"}], "(Cp)*": [{"step": "(Cp)* → CHCHCHCHCH*", "values": "as above"}, {"step": "(Cp)* → cyclo[CCHCHCHCH]* + H*", "rev-vdW-DF2": [0.67, 1.19, 2.2, 4.2, 5.6], "r²SCAN+rVV10": [0.68, 1.25, 1.6, 3.7, 5.1], "optB88-vdW": [0.72, 1.24, 1.6, 3.7, 5.2], "RPBE": [0.74, 1.28, 1.2, 3.4, 4.9], "bonds_at_the_saddle": "C–H 1.89 Å", "log10_prefactor": 14.7}], "NO*": [{"step": "NO* → N* + O*", "rev-vdW-DF2": [-1.03, 1.33, -0.9, 1.5, 3.2], "r²SCAN+rVV10": [-1.31, 1.22, 0.2, 2.4, 4.0], "optB88-vdW": [-1.06, 1.3, -0.6, 1.7, 3.4], "RPBE": [-0.76, 1.55, -3.2, -0.5, 1.5], "bonds_at_the_saddle": "N–O 1.67 Å", "log10_prefactor": 13.1}, {"step": "NO* → NO(g)", "values": "as above"}]}, "the_precursor_alone": {"about": "One dose and purge of the precursor on the clean face at 400 °C, in rev-vdW-DF2's simulation.", "gases_given_off_less_taken_up_per_nm2": {"H2(g)": 4.8, "NiCp(NO)(g)": -3.5, "NO(g)": 3.5, "C2H2(g)": 0.11, "CO(g)": 0.035, "N2(g)": 0.014, "CpH(g)": 0.0079}, "left_on_each_nm2": {"CCHCHC*": 1.8, "CCHCCHC*": 0.94, "CCHC*": 0.83, "CHCCHC*": 0.72}, "one_of_its_routes": "NiCp(NO)(g) → Ni(s) + CCHCCHC* + 3/2 H2(g) + NO(g)", "steps": [{"step": "NiCp(NO)(g) → NiCp(NO)*", "values": "as above"}, {"step": "NiCp(NO)* → Ni(Cp)* + NO*", "values": "as above"}, {"step": "Ni(Cp)* → Ni* + (Cp)*", "values": "as above"}, {"step": "(Cp)* → CHCHCHCHCH*", "values": "as above"}, {"step": "CHCHCHCHCH* → CHCHCCHCH* + H*", "values": "as above"}, {"step": "CHCHCCHCH* → CHCHCCHC* + H*", "values": "as above"}, {"step": "CHCHCCHC* → CCHCCHC* + H*", "values": "as above"}, {"step": "NO* → NO(g)", "values": "as above"}, {"step": "2 H* → H2*, with no saddle by assumption", "times": "3/2", "values": "as above"}, {"step": "H2* → H2(g)", "times": "3/2", "values": "as above"}, {"step": "Ni* → Ni(s)", "values": "as above"}]}, "by_thermodynamics": {"about": "Each reactant's most favourable overall reaction by itself or with the film, whatever its rate, among the calculated solids and this network's gases, by rev-vdW-DF2's free energy at 300 °C.", "NiCp(NO)": {"reaction": "NiCp(NO)(g) → Ni(s) + 13/4 C(s) + 1/2 CO2(g) + 1/2 N2(g) + 5/4 CH4(g)", "electronic energy, and free energy at 200, 300 and 400 °C with each gas at 1 bar, in eV": {"rev-vdW-DF2": [-4.15, -4.89, -5.03, -5.16], "r²SCAN+rVV10": [-4.46, -5.2, -5.34, -5.47], "optB88-vdW": [-4.29, -5.02, -5.16, -5.29], "RPBE": [-3.62, -4.35, -4.49, -4.63]}, "agreement": "The functionals agree on the sign at 300 °C, where they differ by up to 0.85 eV, or 17% of its mean size."}, "HCOOH": {"reaction": "HCOOH(g) → 3/4 CO2(g) + 1/4 CH4(g) + 1/2 H2O(g)", "electronic energy, and free energy at 200, 300 and 400 °C with each gas at 1 bar, in eV": {"rev-vdW-DF2": [-0.48, -0.78, -0.84, -0.9], "r²SCAN+rVV10": [-0.51, -0.81, -0.87, -0.93], "optB88-vdW": [-0.5, -0.8, -0.86, -0.92], "RPBE": [-0.62, -0.92, -0.98, -1.04]}, "agreement": "The functionals agree on the sign at 300 °C, where they differ by up to 0.14 eV, or 16% of its mean size."}}, "decomposition_in_the_gas": {"method": "Single points in Gaussian bases in our DFT code, on PBE0-D3(BJ) structures, for the single steps that a search with the learned potential OrbMol-v2 found likeliest. Saddles have transition-state theory's rates, and bonds that break without one a ceiling, from rejoining at every collision. The rates are for 10 Pa of the vapour in 100 Pa of N2, and are forward ones alone, so less is lost where the products rejoin. Surfaces, chains and routes of several steps aren't counted, and can be far faster. Against 5 measured rates of silanes' and aluminium alkyls' eliminations at high pressure, the rates were off by a mean factor of 18.1 in ωB97M-V, 19.8 in PBE0-D3(BJ) and 86.0 in r²SCAN-D4. As free-energy barriers, in ωB97M-V, 8 differences between them of over 0.2 eV (0.68 on average) were 29% off, and 100% had the right sign. So ωB97M-V missed our pass mark (tenfold, with differences under 50% off and 85% right in sign). No transition metal's rate was checked, nor the slowing at low pressure. These rates aren't in the simulation.", "NiCp(NO)": {"fastest_at_400_°C": "NiCp(NO) → NiCp + NO", "doubts": ["Some of these results are doubtful; see the notes after them."], "log10 of a ceiling on the calculated channels' forward rate per second at 200, 300 and 400 °C": {"ωB97M-V": [-5.5, -1.3, 1.3], "PBE0-D3(BJ)": [-10.2, -5.0, -1.4], "r²SCAN-D4": [-22.2, -14.8, -9.7], "ωB97M(2)": [-17.9, -11.3, -6.7], "CCSD(T)": [-17.3, -10.8, -6.3]}, "notes_on_the_results": {"doubts": ["ωB97M-V's energy of NiCp(NO) → NiCp + NO is 108 kJ/mol below CCSD(T)'s 351 (both electronic), so the main value is unsure."]}}, "HCOOH": {"fastest_at_400_°C": "HCOOH → H2O + CO", "log10 of the calculated channels' forward rate per second at 200, 300 and 400 °C": {"ωB97M-V": [-18.4, -13.1, -9.4], "PBE0-D3(BJ)": [-18.0, -12.8, -9.1], "r²SCAN-D4": [-16.7, -11.7, -8.2], "ωB97M(2)": [-18.3, -13.0, -9.3], "CCSD(T)": [-18.4, -13.1, -9.3]}}}}, "simulated_growth": {"about": "Simulated every 25 °C. Growth is the metal's atoms a nm² in the last cycle, and counts from 0.15. It's unlimited, as in chemical vapour deposition, if it's over 30 or if a dose of the precursor by itself still deposits over a quarter as much after 200 to 1,900 s of it, on the shared steps, which lack any traps or routes that this cycle's add. That deposit may then still be changing, by tenfold or more. What one reactant deposits otherwise is named at about that share, and etching is a net loss of the metal. Such rates assume an endless supply of gas. Self-limited growth needn't be saturated, since the cycle may clear the residues that stop a reactant by itself. A window is where growth is self-limited, the metal's share of the deposit is within 9 at.% of the film's, the precursor doesn't go on depositing with its residues, and no foreign solid is named. One is named only if it's favoured at the end of every dose (in unlimited growth, of the precursor's), among the elements and the incomplete set of compounds, nearly all binary, that were calculated. The face also has to hold over one atom a nm² of each of its foreign elements, even if only in whole ligands, so a solid may be favoured within a window too. Of several, the one that gains most for each of its atoms is named, though another may be more stable. All four functionals put every checked deposition from a halide, a carbonyl or RuO4 too far uphill, by about half of its enthalpy's mean size, so a lack of growth, or etching, may be false even where they agree.", "doubt": "With no Hubbard U, rev-vdW-DF2 forms NiO from its elements with a static energy of -1.50 eV, 40% less in size than r²SCAN+rVV10's -2.51, so it may miss an oxide. The precursor's carbon has no sink in the model's main runs, so any that stays shuts the face, and limits the growth by assumption. A lack of deposition by the precursor alone, or a window's upper end, is therefore no sign that it's stable. In the other limit, if its carbon can also become graphite with no barrier, which may be too easy, the precursor alone first goes on depositing at 300 °C in rev-vdW-DF2. Only bare C atoms and chains become graphite, so any other fragments can jam the face, and delay that by over 100 K. Whether rev-vdW-DF2 has a window rests on which adsorbates are assumed to crowd each other.", "rev-vdW-DF2": {"outcomes": {"50 to 75 °C": "no growth of Ni, with solid Ni3N (which is unstable to its elements at 300 °C, and so stands for an impure film) favoured", "100 to 325 °C": "no growth of Ni, with solid C favoured", "350 °C": "self-limited growth, with solid C favoured", "375 to 600 °C": "self-limited growth", "625 to 650 °C": "self-limited growth; the precursor by itself deposits more if its residues can form Ni3C (which is unstable to its elements at 300 °C, and so stands for an impure film)"}, "°C": [100, 150, 200, 250, 300, 350, 400], "Ni in a cycle": [0.014, 0.016, 0, 0, 0.006, 2.3, 3.7], "Ni from the precursor alone, with no sink for its carbon": [0, 0, 0, 0, 0, 0, 0.005], "Ni from the precursor alone, if its residues can form solids, and its carbon graphite, with no barrier": [0, 0, 0, 0.007, 2.0, 4.2, 8.6], "C left in broken ligands by its first dose": [7.3, 8.4, 10, 12, 14, 17, 17], "at_325_°C_where_the_cycles_give_no_growth": {"left_on_each_nm2": {"O*": 4.7, "CCHCHC*": 2.8, "CHCCHC*": 1.1, "CCHC*": 0.24}, "most_limiting_step": "C2H2* → C2H2(g), in the dose and purge of HCOOH. Its barrier on the bare face is 2.83 eV. Made ten times faster both ways, it raises the growth a few cycles later from 0.019 to 0.06, the most of 36 tried that pile up no residue. Over the last 20 of 200 more cycles the mean growth is 0.06 with that haste, and 0.019 without."}}, "r²SCAN+rVV10": {"outcomes": {"50 to 75 °C": "no growth of Ni, with solid C favoured", "100 to 125 °C": "no growth of Ni, with solid Ni3N (which is unstable to its elements at 300 °C, and so stands for an impure film) favoured", "150 to 425 °C": "self-limited growth, with solid C favoured", "450 to 550 °C": "self-limited growth", "575 to 650 °C": "self-limited growth; the precursor by itself deposits more if its residues can form Ni3C (which is unstable to its elements at 300 °C, and so stands for an impure film)"}, "°C": [100, 150, 200, 250, 300, 350, 400], "Ni in a cycle": [0.019, 0.2, 1.9, 3.0, 4.2, 2.5, 3.7], "Ni from the precursor alone, with no sink for its carbon": [0, 0, 0.0073, 0, 0, 0, 0.0079], "Ni from the precursor alone, if its residues can form solids, and its carbon graphite, with no barrier": [0, 0, 0.0084, 0, 4.9, 4.8, 15], "still_changing_in_the_last_cycle": "100 °C", "earlier_cycles_that_did_grow_where_the_last_doesn't,_if_ten_or_more": {"125 °C": 14}, "C left in broken ligands by its first dose": [7.8, 7.5, 8.3, 11, 18, 18, 18], "at_125_°C_where_the_cycles_give_no_growth": {"left_on_each_nm2": {"NO*": 9.1, "O*": 4.7, "H*": 0.6, "CO*": 0.2}, "most_limiting_step": "HCOOH* → HCOO* + H*, in the dose and purge of HCOOH. Its barrier on the bare face is 0.38 eV. Made ten times faster both ways, it raises the growth a few cycles later from 0.035 to 0.059, the most of 15 tried that pile up no residue. Over the last 20 of 200 more cycles the mean growth is 0.07 with that haste, and 0.035 without."}}, "optB88-vdW": {"outcomes": {"50 to 125 °C": "no growth of Ni, with solid Ni3N (which is unstable to its elements at 300 °C, and so stands for an impure film) favoured", "150 to 325 °C": "no growth of Ni, with solid C favoured", "350 °C": "self-limited growth, with solid C favoured", "375 to 600 °C": "self-limited growth", "625 to 650 °C": "self-limited growth; the precursor by itself deposits more if its residues can form Ni3C (which is unstable to its elements at 300 °C, and so stands for an impure film)"}, "°C": [100, 150, 200, 250, 300, 350, 400], "Ni in a cycle": [0, 0, 0.0096, 0, 0.021, 0.52, 3.8], "Ni from the precursor alone, with no sink for its carbon": [0, 0, 0, 0, 0, 0, 0], "Ni from the precursor alone, if its residues can form solids, and its carbon graphite, with no barrier": [0, 0, 0, 0, 0.023, 4.1, 7.9], "C left in broken ligands by its first dose": [7.5, 9.2, 11, 12, 16, 18, 18], "at_325_°C_where_the_cycles_give_no_growth": {"left_on_each_nm2": {"O*": 4.7, "CCHCHC*": 3.2, "CCHCCHC*": 0.42, "CHCCHC*": 0.42}, "most_limiting_step": "C2H2* → C2H2(g), in the dose and purge of HCOOH. Its barrier on the bare face is 2.65 eV. Made ten times faster both ways, it raises the growth a few cycles later from 0.071 to 0.17, the most of 40 tried that pile up no residue. Over the last 20 of 200 more cycles the mean growth is 0.17 with that haste, and 0.071 without."}}, "RPBE": {"outcomes": {"50 to 300 °C": "no growth of Ni, with solid C favoured", "325 to 400 °C": "self-limited growth, with solid C favoured", "425 to 650 °C": "self-limited growth"}, "°C": [100, 150, 200, 250, 300, 350, 400], "Ni in a cycle": [0, 0, 0, 0.0063, 0.085, 0.8, 2.3], "Ni from the precursor alone, with no sink for its carbon": [0.0054, 0, 0, 0, 0, 0.018, 0.01], "the same if its residues can form solids": [0.0054, 0, 0, 0.013, 0, 0.028, 0.25], "Ni from the precursor alone, if its residues can form solids, and its carbon graphite, with no barrier": [0.0054, 0, 0.021, 0.036, 0.24, 1.7, 7.5], "still_changing_in_the_last_cycle": "225 °C", "C left in broken ligands by its first dose": [0.032, 0.86, 4.3, 4.9, 6.8, 9.4, 8.8], "at_300_°C_where_the_cycles_give_no_growth": {"left_on_each_nm2": {"CHCCHCHC*": 1.0, "CCHCHC*": 0.79, "CCHCCHC*": 0.51, "C2*": 0.22}, "most_limiting_step": "C2H2* → C2H2(g), in the dose and purge of HCOOH. Its barrier on the bare face is 1.99 eV. Made ten times faster both ways, it raises the growth a few cycles later from 0.085 to 0.3, the most of 17 tried that pile up no residue. Over the last 20 of 200 more cycles the mean growth is 0.3 with that haste, and 0.085 without."}}, "rev-vdW-DF2, if every adsorbate crowds every other": {"50 °C": "no growth of Ni", "75 to 375 °C": "no growth of Ni, with solid C favoured", "400 °C": "self-limited growth, with solid C favoured", "425 to 625 °C": "self-limited growth", "650 °C": "self-limited growth; the precursor by itself deposits more if its residues can form Ni3C (which is unstable to its elements at 300 °C, and so stands for an impure film)"}}, "one_simulated_cycle": {"about": "Cycle 3 of rev-vdW-DF2's simulation at 400 °C, on each nm². Only the largest amounts are given.", "doses": [{"dose": "NiCp(NO)", "gases_given_off_less_taken_up": {"H2(g)": 6.9, "CO(g)": 4.8, "NiCp(NO)(g)": -3.7, "NO(g)": 2.2, "N2(g)": 0.75, "C2H2(g)": 0.11, "HCN(g)": 0.061}, "left_after_its_purge": {"C2*": 1.4, "CCHCCHC*": 1.2, "CCHCHC*": 0.52, "CCHC*": 0.42, "CHCCHC*": 0.37, "O*": 0.34}}, {"dose": "HCOOH", "gases_given_off_less_taken_up": {"HCOOH(g)": -2700000, "H2(g)": 2700000, "CO2(g)": 2700000, "CO(g)": 6300, "H2O(g)": 6300, "C2H4(g)": 0.019}, "left_after_its_purge": {"O*": 3.6}}]}, "simulated_window_up_to_400_°C": {"rev-vdW-DF2": "375 to 400 °C", "r²SCAN+rVV10": "none", "optB88-vdW": "375 to 400 °C", "RPBE": "none", "agreement": "The functionals disagree on whether there is one.", "rev-vdW-DF2, if every adsorbate crowds every other": "none", "what the precursor's own deposition leaves of each window if its carbon can also become graphite with no barrier": {"rev-vdW-DF2": "none", "optB88-vdW": "none"}, "caveat": "Within rev-vdW-DF2's window, a long dose of the precursor by itself favours solid C. It might go on decomposing on that solid, which the model can't show, so a real window may end far lower.", "solids_within_a_cycle": "At 400 °C rev-vdW-DF2 favours solid C after NiCp(NO), by 1.20 eV an atom. The model keeps such atoms on top, for another dose to remove, so a real film may be less pure, or that solid.", "self-limited growth, without the window's other conditions": {"rev-vdW-DF2": "350 to 400 °C", "r²SCAN+rVV10": "150 to 400 °C", "optB88-vdW": "350 to 400 °C", "RPBE": "325 to 400 °C"}}}